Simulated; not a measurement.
{"formula": "KCaVBr6", "space_group": "C2/c", "property": "magnetic ordering temperature, exchange couplings and magnons", "method": {"name": "r²SCAN+U+rVV10 (U = 1 eV on V) fit to collinear orders' energies, with a classical Monte Carlo", "program": "The DFT code and UppASD 6.0.2", "known_error": "On oxides and fluorides with a U it was mostly too low, and came within a quarter of the measured ordering temperature for 7 of 9 in our first test but only 1 of 11 in a second, where it gave 0.1 to 2 times the measured one, and it was far too high for a ferromagnetic iodide."}, "notes": ["These values belong to the calculated collinear order, which may well not be the real one, and another order would have others.", "The couplings are from the energies of collinear orders, with the relaxed crystal held. 13 runs were made, in cells of up to 36 atoms. The k-meshes have 8 to 16 points.", "The Curie–Weiss temperature is much rougher than an ordering temperature, and can have the wrong sign where couplings compete.", "A coupling's neighbours are the number of such pairs that an atom of its first site has, on average.", "With the same couplings, quantum spins S would have mean-field and Curie–Weiss temperatures (S + 1)/S times as large as these classical ones.", "With a U the couplings and magnons may still be too strong. Classical spins order too low, which can hide that in the temperature.", "The remaining notes are on the crystal's structure and ground state.", "The crystal's structure is within 0.1 Å of space group P-31c.", "In our tests on five chlorides and bromides, the gap in r²SCAN with a U was up to 1.5 eV too narrow.", "r²SCAN+U+rVV10 can choose the wrong magnetic order, or give one to a crystal that really has none.", "With a U, an order of the d orbitals can distort a crystal far more than it really does."], "caution": "Some of these results are doubtful; see the notes after them.", "structure": {"cell": {"a": 7.054, "b": 12.35, "c": 13.496, "beta": 90.08}, "sites": [["K", "4a", 0, 0, 0], ["Ca", "4e", 0, 0.3354, 0.25], ["V", "4e", 0, 0.6676, 0.25], ["Br", "8f", 0.1276, 0.4825, 0.8636], ["Br", "8f", 0.1583, 0.192, 0.8625], ["Br", "8f", 0.2064, 0.1759, 0.3614]], "relaxed_in": "r²SCAN+U+rVV10 (U = 1 eV on V)", "starting_structure": "a calculated one from the Alexandria database"}, "values": {"curie_temperature_K": 0.49, "mean_field_temperature_K": 0.79, "curie_weiss_temperature_K": 0.79, "model_keeps_the_order": true, "magnon_bandwidth_meV": 0.49, "mean_spins_with_what_they_induce_μB": {"V": 2.0}, "chief_couplings": [{"pair": "V–V", "distance_Å": 7.05, "neighbours": 2, "J_meV": -0.03}, {"pair": "V–V", "distance_Å": 7.11, "neighbours": 4, "J_meV": 0.01}, {"pair": "V–V", "distance_Å": 7.88, "neighbours": 4, "J_meV": 0.05}, {"pair": "V–V", "distance_Å": 7.92, "neighbours": 2, "J_meV": 0.01}]}, "ground_state": {"method": "r²SCAN+U+rVV10", "program": "dft", "energy_above_hull_meV_per_atom": 39, "magnetic_order": "ferromagnetic", "kind_of_order_is_decided_in_this_method": false}, "notes_on_the_results": {"notes": ["They are fitted to E = −Σ J e·e over pairs of unit vectors, so a positive J favours parallel spins. There are 5 couplings, out to 7.9 Å, which take in those of longer bonds. The fit misses the energies by 0.00 meV per spin, where those energies span 0.25 meV per spin.", "All of one atom's couplings add up to: V +0.20 meV.", "In the model this order is stable against every small turn, so no spiral, canting or other order lies lower.", "In one direction its order has next to no stiffness, since its layers or chains are hardly coupled or since couplings cancel, and a lone layer or chain of such spins never quite orders. So the Monte Carlo's figure is only an estimate: the temperature at which the order spreads across the finite sample that was simulated, or across one of its layers. Whether and where the real crystal orders would depend on its anisotropy and on quantum fluctuations, which are left out.", "The magnons are from linear spin-wave theory without anisotropy, and the long waves' energy doesn't go as the square of their wavevector, so no stiffness is given for them.", "The remaining notes are on the crystal's structure and ground state.", "The crystal's relaxation began in space group P-31c with 18 atoms in the primitive cell, and didn't keep that symmetry.", "The magnetic order is undecided, since the lowest states are too close to rank with confidence. The spins lie 7.1 Å or more apart and hardly couple, so they would be paramagnetic at all but the lowest temperatures.", "The gap depends on the order: in r²SCAN+U+rVV10 and on the same k-points, another state, with opposed spins and no net moment, has a gap that is 0.07 eV wider."]}, "run_times": {"this_property": ["r²SCAN+U+rVV10 single point, 13 runs (spin-polarised): from 15 s (36 atoms, 8 k-points) to 48 s (36 atoms, 12 k-points) on 16 vCPUs (Intel Xeon), summing to 6.3 min.", "UppASD, classical Heisenberg Monte Carlo temperature scan with the model's ground state and spin waves (2 spins and 12 couplings per cell, supercells of some thousands of spins): 30 s on 16 vCPUs (AMD EPYC).", "Together these used 1.8 vCPU-hours."]}}